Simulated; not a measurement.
{"formula": "KCuZrS3", "space_group": "Cmcm", "property": "point defect", "of": {"defect": "Al on Zr's site"}, "method": {"name": "r²SCAN supercell at one k-point, searched from several starting structures in PBEsol, corrected for its size, and set against HSE06's band edges", "program": "VASP 6.6.1, with our DFT code for the band edges and the permittivity, and pydefect 0.10.1 for the correction", "known_error": "Twenty-four acceptors' levels were 0.26 eV from measured ones on average, and mostly too deep; formation energies were 0.5 eV off for Schottky and Frenkel pairs, nearly all in halides, and a like calculation of neutral oxygen vacancies was 0.8 eV off."}, "notes": ["Charges from +1 to −1 were calculated, in a supercell of 60 atoms whose images lie 9.8 Å apart. There, at one mean-value k-point, away from Γ, VASP relaxed eight defect structures with PBEsol, and then, with r²SCAN, the best at each charge that the defect held. A relaxation stops, often at its first step in the second functional, once it is predicted to gain under 4 meV more in the first or 8 meV in the second, and that gain is counted. One that runs out of steps may have up to 50 meV left. The size correction (after Kumagai and Oba) uses a static permittivity of 7 to 56 by axis.", "Only the nearest neighbours are listed, so longer bonds may be left out.", "The remaining notes are on the crystal's structure and ground state.", "r²SCAN puts Cu's and Ag's filled d levels too high, so such a compound's gap is typically 0.6 to 1.1 eV too narrow, and can close."], "values": {"host_band_gap_eV": 1.49, "stable_charges": [0, -1], "transition_levels": [{"charges": "0/-1", "above_valence_band_eV": 0.01, "below_conduction_band_eV": 1.48, "kind": "shallow acceptor"}], "formation_energy_with_fermi_level_at_valence_band_top_eV": {"0": 1.58, "-1": 1.59}, "formation_energy_with_fermi_level_in_mid_gap_eV": 0.85, "growth_for_these_energies": {"favours_the_defect": "most", "chemical_potentials_from_elements_at_0_K_eV": {"Al": -3.08, "Zr": -5.34}, "in_equilibrium_with": ["solid CuS from the Materials Project", "solid KAlS₂ from Alexandria"]}}, "structure": {"cell": {"a": 3.753, "b": 14.108, "c": 9.807}, "sites": [["K", "4c", 0, 0.2557, 0.25], ["Cu", "4c", 0, 0.5342, 0.25], ["Zr", "4a", 0, 0, 0], ["S", "4c", 0, 0.9368, 0.25], ["S", "8f", 0, 0.379, 0.5544]], "relaxed_in": "r²SCAN", "starting_structure": "a calculated one from the Materials Project"}, "ground_state": {"method": "r²SCAN", "program": "our DFT code", "energy_above_hull_meV_per_atom": 0, "magnetic_order": "none"}, "notes_on_the_results": {"notes": ["Aligned by the mean electrostatic potential, HSE06's valence-band top lies 0.52 eV below r²SCAN's, and its conduction-band bottom 0.11 eV above r²SCAN's, whose gap is 0.86 eV with the supercell's settings. Unless it is said below, a deep level stays put while those edges move, so its depth changes by that edge's shift.", "The level (0/−1) is shallow: no deeper state of its hole was found by a search that began in PBEsol, and a hydrogen-like model with a calculated band mass of 0.61 free-electron masses binds it by roughly 0.012 eV.", "At a charge of −1, it has 6 S at 2.46 to 2.55 Å and 4 Cu at 3.23 Å, where Zr had 6 S at 2.60 Å and 4 Cu at 3.13 Å."]}, "run_times": {"this_property": ["Our DFT code, r²SCAN single point (12 atoms, 48 k-points): 14 s on 4 vCPUs (Intel Xeon Platinum 8375C).", "Our DFT code, HSE06 single point with band energies (12 atoms, 81 k-points, bands at 2 k-points): 2.0 min on 16 vCPUs (Intel Xeon).", "Our DFT code, r²SCAN single point with band energies (12 atoms, 80 k-points, bands at 4 k-points): 18 s on 4 vCPUs (Intel Xeon).", "Our DFT code, r²SCAN DFPT Γ-point phonons, permittivity and Born charges with their ground state (12 atoms, 120 k-points, 675-point k-mesh for the density and further k-points of its own for the field's response): 2.8 min on 16 vCPUs (AMD EPYC).", "pydefect, finite-size charge corrections, 10 runs: 2 to 6 s each on 4 vCPUs (Intel Xeon), summing to 30 s.", "Its runs, timed or not, include those on the perfect crystal, and any on an element, but not those behind its hull of competing phases."]}}